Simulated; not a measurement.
{"formula": "MgPt(BO3)2", "space_group": "R-3", "property": "large polarons", "method": {"name": "r²SCAN, by Fröhlich's model and Feynman's solution of it, from the band masses, the Born charges and the vibrations at Γ", "program": "dft", "known_error": "In our tests on six simple semiconductors and halides, the electrons' coupling lay within 20% of the value that follows from measurements in five (listed by Devreese, arXiv:cond-mat/0004497) and was half of it in CuCl (whose measured phonon we took from memory), and holes, edges of d or f bands and compounds of Pb, Bi or Po weren't tested."}, "notes": ["Spin–orbit coupling is left out. Where an edge is made of the levels of Pt, other than s levels, it can change that carrier's mass severalfold, and the other values change with the mass.", "Masses are in electron masses, at the polar phonons' energy from each band edge, and α is the Fröhlich coupling. The model leaves out short-range forces, which can trap a carrier whatever its α.", "Here k is in the reciprocal vectors of the cell that is given.", "The remaining notes are on the crystal's structure and ground state.", "In our tests on compounds of Rh, Ir, Pd, Pt or Au with oxygen or a halogen, the gap in r²SCAN was typically 30 to 50% narrower than HSE06's, which may itself be too wide."], "values": {"electron_frohlich_coupling": 2.38, "electron_polaron_binding_meV": 208, "electron_polaron_mass_m_e": 6.9, "hole_frohlich_coupling": 2.06, "hole_polaron_binding_meV": 184, "hole_polaron_mass_m_e": 4.0, "mean_longitudinal_polar_phonon_meV": 86}, "structure": {"cell": {"a": 4.661, "c": 14.709}, "sites": [["Mg", "3a", 0, 0, 0], ["Pt", "3b", 0, 0, 0.5], ["B", "6c", 0, 0, 0.2441], ["O", "18f", 0.0046, 0.2971, 0.2469]], "relaxed_in": "r²SCAN", "starting_structure": "a calculated one, made by putting other elements into a structure from the Materials Project or the Crystallography Open Database and relaxing it with the learned potential PET-OMat"}, "ground_state": {"method": "r²SCAN", "program": "dft", "energy_above_hull_meV_per_atom": 1, "magnetic_order": "none"}, "notes_on_the_results": {"notes": ["ε∞ is 4.37 and ε₀ is 7.60, and 1/ε∞ − 1/ε₀, as a mean over directions, is 0.0986. The longitudinal polar modes that screen most lie between 41 and 171 meV. One mean stands for them only roughly.", "Electrons, at a point near k = (0.09, 0.29, 0.33): the conductivity mass is 4.0, and α uses ⟨√m⟩² = 3.2. Summed over the polar modes, α is 2.38, and with a mean phonon of 85 meV the length √(ħ/2mω) is 3.7 Å. The polaron is bound by 208 meV, and its mass is 6.9. With the band's anisotropy, the coupling adds to the polaron's mass, to first order, as α = 2.74 would in a round band. By direction and band, the masses run from about 1.5 to 9.7 or more, so one mass stands for them only roughly. So heavy a carrier, with so short a length, may really be a small polaron, which this model doesn't describe. Many carriers would lie further from the edge than the band was followed, so the conductivity mass and the polaron's mass are rough. The band is no ellipsoid, and by a rough estimate its warping could change the polaron's mass by a tenth to a fifth.", "Holes, at a point near k = (0.48, −0.07, 0.61): the conductivity mass is 2.4, and α uses ⟨√m⟩² = 2.7. Summed over the polar modes, α is 2.06, and with a mean phonon of 87 meV the length √(ħ/2mω) is 4.1 Å. The polaron is bound by 184 meV, and its mass is 4.0. With the band's anisotropy, the coupling adds to the polaron's mass, to first order, as α = 2.59 would in a round band. By direction and band, the masses run from about 1.3 to 13 or more, so one mass stands for them only roughly. So heavy a carrier, with so short a length, may really be a small polaron, which this model doesn't describe.", "Each band within 0.12 eV of an edge is calculated out to 0.4 Å⁻¹ from it, and interpolated smoothly between the calculated directions. The conductivity mass is from the carriers' mean squared speed in those bands, by Boltzmann's weights. Their kT is set to two fifths of the phonons' energy, so that a parabolic band's current would be carried at that energy.", "For the coupling and the range of masses, a band is taken as a parabola in each direction, which understates α and the polaron's mass where it flattens further out. Where it doesn't reach the phonons' energy, the parabola is fitted where it comes nearest to that, and is rough. In the coupling, a split-off band counts by its Boltzmann factor at 300 K, or is left out if it's over 0.04 eV away and flat in some direction. A polaron's mass is the conductivity mass times the factor that Feynman's whole solution gives for the ellipsoid that best fits its band."]}, "run_times": {"this_property": ["r²SCAN DFPT Γ-point phonons, permittivity and Born charges with their ground state (10 atoms, 196 k-points, further k-points of its own for the field's response): 21 s on 16 vCPUs (Intel Xeon).", "r²SCAN single point with band energies, 2 runs (10 atoms, 100 k-points, bands at 393 k-points): 8 to 11 s each on 16 vCPUs (Intel Xeon).", "r²SCAN single point with band energies, 2 runs (10 atoms, 100 k-points, bands at 1 k-point): 5 s each on 4 vCPUs (Intel Xeon).", "Together these used 11 vCPU-minutes."]}}